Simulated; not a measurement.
{"material": "amorphous SiO₂/largely crystalline HfO₂ with an oxide layer of 50% Ce and 50% W", "family": "dipole layers between amorphous silica and largely crystalline hafnia", "design": {"dopant": "Ce", "codopant": "W", "share": 50}, "added_cations_1e14_per_cm2": {"Ce": 3.63, "W": 3.63}, "method": "Learned potentials made this structure. NEP89 quenched the two films, and PET-MAD relaxed them, and then, with every mass set to 25 u, melted the middle of the stack at 5000 K, held it at 3200 K for 4.5 ps, cooled it to 1400 K in 9 ps and then to 100 K, and relaxed it. r²SCAN at 500 eV (PAW, Γ point, dipole correction) then relaxed it for up to 12 steps, towards 0.12 eV/Å. Atoms tagged 0 stayed where the potentials put them, and those tagged 2 moved as one body. The undoped stacks' and crystalline oxides' values were calculated beforehand in the DFT code, with the same PAW files. A threshold shift is the vacuum step of a blank, which is the same stack with a layer of HfO₂, less this stack's.", "check_against_measurements": "This method missed its check: for six elements, differences between mean shifts were 0.32 V off, where 0.25 was allowed and predicting no change gives 0.44. That supports a large change's direction, and not its size. The other quantities are unchecked. No measured shift was compared for Ce. No measured shift was compared for W.", "limits": "There is no silicon channel, gate metal or fixed charge, and the layer was put at the interface by hand. The potentials have no explicit long-range electrostatics. PET-MAD's energies favour large dipoles more than r²SCAN's do, so it probably exaggerates differences between layers. The slab's free faces can set its gap. The melt's height is fixed by an assumed volume for each oxide, which the added thickness mostly repeats.", "note": "This is one small glass. Its step scatters from glass to glass by 0.6 to 1.2 V, depending on the layer, so only the mean of many is a prediction. A state's shares are as the DFT code divides it among the atoms, and another division would give other shares.", "zero_of_the_shifts": "The blank only adds HfO₂ to HfO₂, which should shift nothing, yet its vacuum step lies 0.26 ± 0.05 V from that of the stack with no layer, for an unknown cause. So the zero of these shifts is unsure by about that much, and those from the blank were mostly more negative than the measured ones.", "threshold_shift_of_all_cells_V": {"mean": -0.465, "standard_error": 0.059, "cells": 124, "mean_from_the_stack_with_no_layer": -0.196}, "r2SCAN": {"vacuum_step_hafnia_less_silica_eV": -0.938, "slab_gap_eV": 0.975, "highest_filled_state_shares": {"Si": 0.04, "O": 0.95, "Hf": 0.0, "W": 0.0, "Ce": 0.0}, "lowest_empty_state_shares": {"Si": 0.0, "O": 0.03, "Hf": 0.0, "W": 0.0, "Ce": 0.97}, "threshold_shift_V": -0.602, "largest_force_left_eV_per_angstrom": 0.088, "dopants": {"Ce": {"effective_coordination_number": 4.79, "oxygen_bond_angstrom": 2.215, "share_of_its_oxygens_on_Si": 0.24, "share_of_its_oxygens_on_Hf": 0.59}, "W": {"effective_coordination_number": 4.43, "oxygen_bond_angstrom": 1.837, "share_of_its_oxygens_on_Si": 0.21, "share_of_its_oxygens_on_Hf": 0.42}}, "Si_O_Si_bridges": 42, "oxygens_on_one_Si": 13, "O_O_bonds": 0}, "structure_from_the_learned_potentials": {"cell_angstrom": [10.5, 10.5, 31.0], "elements": "Si O Si O O O O Si Si Si O Si Si O O O O O Si O O O Si Si O O Si O O Si Si O Si O O O O O Si O O Si O O O O O Si Si O O O O Si Si O O O O O O Si Si O O O O Si O Si O O O Hf Hf O Hf Hf O Hf Hf O O O O O O O O O Hf Hf Hf O O O O O O O Hf Hf Hf Hf O O O O Hf O O O Hf O O Hf O O O O O Hf O O O O O Hf O O O O Hf O Hf Hf Hf Hf O O O O O Hf O W O O Ce Ce O W O O O O O Ce O O W O O O O O O W O O O Ce", "tags": "1111100100001101100111010101011000010011100001010010110000011100101110112221112112112111112221111212111212121111121222121121221211121111121112211111111111111111111111111111", "positions_angstrom": [[6.687, 6.809, 10.351], [5.726, 4.418, 20.375], [3.39, 3.112, 10.436], [5.222, 2.84, 16.272], [7.017, 0.691, 9.805], [4.228, 0.771, 6.4], [3.615, 0.023, 8.754], [9.852, 6.472, 10.473], [8.544, 1.323, 6.516], [1.654, 8.799, 7.02], [7.317, 7.693, 6.497], [6.32, 3.353, 6.552], [9.721, 3.805, 12.177], [7.058, 3.248, 10.289], [10.498, 6.438, 8.941], [0.376, 7.366, 11.45], [2.376, 5.989, 13.124], [3.289, 8.769, 6.851], [4.272, 9.977, 7.369], [8.372, 7.084, 10.71], [0.616, 10.487, 12.62], [7.287, 8.652, 17.068], [1.027, 1.058, 6.231], [6.217, 2.1, 9.516], [3.034, 5.487, 8.417], [4.636, 2.148, 9.93], [7.544, 6.204, 7.14], [2.711, 6.851, 10.606], [8.376, 9.32, 8.38], [4.486, 1.805, 12.668], [6.726, 3.928, 11.698], [3.107, 3.1, 7.526], [0.102, 6.146, 7.361], [7.594, 2.522, 5.967], [7.888, 10.376, 6.1], [10.181, 2.338, 11.602], [9.104, 5.886, 6.832], [1.35, 9.315, 8.562], [4.037, 1.827, 15.802], [9.605, 0.061, 10.458], [9.969, 4.934, 11.036], [2.081, 4.222, 8.061], [1.308, 1.248, 7.837], [0.946, 4.78, 7.054], [2.177, 1.953, 5.453], [3.16, 2.38, 11.87], [8.712, 1.345, 8.16], [5.215, 9.091, 12.422], [7.343, 9.203, 7.1], [6.665, 4.953, 6.559], [1.593, 5.237, 15.741], [1.139, 9.95, 5.973], [4.982, 0.258, 12.309], [3.795, 5.93, 9.783], [8.544, 0.18, 9.284], [5.803, 9.532, 7.492], [6.145, 2.661, 8.03], [0.892, 7.412, 6.712], [7.179, 6.339, 8.718], [10.452, 4.057, 13.574], [1.994, 3.461, 9.593], [0.244, 0.865, 11.296], [2.012, 0.276, 8.948], [4.918, 3.121, 5.715], [4.059, 4.578, 10.646], [10.025, 1.533, 5.871], [1.603, 0.763, 10.41], [6.167, 7.556, 17.606], [6.498, 5.535, 11.506], [3.613, 2.255, 6.226], [5.101, 6.803, 9.704], [5.821, 8.86, 13.941], [2.062, 9.656, 23.698], [9.068, 7.984, 24.828], [0.329, 5.548, 23.22], [7.316, 6.388, 21.364], [9.09, 2.622, 22.567], [5.977, 9.684, 15.754], [9.077, 4.558, 23.726], [3.866, 4.526, 19.878], [5.603, 7.932, 21.031], [7.319, 6.739, 24.956], [3.721, 3.664, 21.998], [7.288, 1.096, 22.446], [5.566, 1.592, 24.403], [1.972, 1.126, 20.543], [2.925, 7.347, 15.848], [3.204, 0.098, 18.474], [3.901, 6.302, 21.204], [7.361, 8.928, 21.464], [3.809, 0.256, 24.235], [7.31, 0.256, 24.247], [5.565, 7.992, 24.822], [7.421, 1.096, 18.45], [0.206, 6.229, 21.24], [9.269, 2.186, 16.786], [4.374, 0.262, 16.097], [3.82, 9.178, 25.538], [2.268, 8.062, 18.943], [9.069, 1.588, 24.419], [0.13, 0.232, 20.501], [2.044, 1.814, 18.419], [3.995, 0.358, 20.396], [3.829, 5.551, 23.219], [5.626, 9.672, 19.867], [2.068, 1.592, 24.401], [0.375, 3.592, 22.196], [2.057, 7.085, 23.022], [7.424, 5.154, 19.665], [3.779, 1.125, 22.406], [9.123, 4.179, 20.286], [4.848, 8.484, 17.264], [2.051, 2.559, 22.623], [5.579, 4.565, 23.716], [9.616, 9.832, 15.178], [0.308, 0.254, 24.246], [5.559, 7.084, 23.016], [3.818, 6.737, 24.959], [5.382, 5.248, 14.267], [0.314, 9.174, 25.547], [9.051, 6.57, 19.389], [7.276, 0.34, 20.458], [7.308, 9.177, 25.547], [3.588, 2.649, 19.34], [2.078, 4.562, 23.717], [0.319, 6.733, 24.965], [7.353, 3.603, 22.246], [7.334, 5.548, 23.218], [0.368, 1.076, 22.446], [9.061, 1.465, 20.765], [8.933, 9.597, 19.608], [5.567, 9.657, 23.686], [7.205, 2.595, 16.885], [0.409, 0.494, 18.455], [2.821, 8.917, 17.314], [9.063, 7.772, 20.988], [5.602, 2.632, 22.531], [2.064, 7.988, 24.827], [10.281, 5.124, 17.737], [5.618, 1.58, 20.709], [3.674, 8.905, 21.194], [9.071, 7.081, 23.02], [9.062, 9.652, 23.701], [2.106, 7.475, 20.835], [0.425, 8.812, 21.125], [0.103, 4.952, 19.468], [1.921, 5.527, 19.772], [1.862, 10.054, 15.746], [10.237, 3.788, 15.682], [4.018, 5.307, 16.015], [1.157, 8.174, 13.927], [0.614, 10.44, 14.517], [8.112, 3.883, 12.584], [6.212, 7.016, 19.13], [2.666, 2.343, 16.532], [3.935, 1.883, 14.182], [7.954, 4.024, 15.425], [8.953, 10.43, 17.479], [0.829, 3.291, 19.192], [3.602, 8.526, 12.441], [2.095, 7.413, 12.242], [4.005, 5.238, 17.979], [7.198, 0.661, 15.845], [5.681, 2.92, 12.465], [0.488, 1.656, 14.74], [6.169, 6.391, 16.466], [6.149, 8.259, 11.376], [0.96, 6.971, 15.418], [0.617, 7.978, 16.808], [9.791, 6.307, 15.043], [7.211, 4.13, 18.035], [7.275, 5.764, 14.516]]}, "structure_after_r2SCAN": {"cell_angstrom": [10.5, 10.5, 31.0], "elements": "Si O Si O O O O Si Si Si O Si Si O O O O O Si O O O Si Si O O Si O O Si Si O Si O O O O O Si O O Si O O O O O Si Si O O O O Si Si O O O O O O Si Si O O O O Si O Si O O O Hf Hf O Hf Hf O Hf Hf O O O O O O O O O Hf Hf Hf O O O O O O O Hf Hf Hf Hf O O O O Hf O O O Hf O O Hf O O O O O Hf O O O O O Hf O O O O Hf O Hf Hf Hf Hf O O O O O Hf O W O O Ce Ce O W O O O O O Ce O O W O O O O O O W O O O Ce", "tags": "1111100100001101100111010101011000010011100001010010110000011100101110112221112112112111112221111212111212121111121222121121221211121111121112211111111111111111111111111111", "positions_angstrom": [[6.703, 6.84, 10.312], [5.947, 4.461, 20.223], [3.391, 3.166, 10.43], [5.402, 2.946, 16.074], [7.021, 0.699, 9.806], [4.228, 0.771, 6.4], [3.615, 0.023, 8.754], [9.879, 6.501, 10.47], [8.544, 1.323, 6.516], [1.654, 8.799, 7.02], [7.317, 7.693, 6.497], [6.32, 3.353, 6.552], [9.77, 3.824, 12.16], [7.111, 3.254, 10.283], [10.498, 6.438, 8.941], [0.393, 7.414, 11.443], [2.447, 6.065, 13.041], [3.289, 8.769, 6.851], [4.272, 9.977, 7.369], [8.399, 7.096, 10.696], [0.657, 10.48, 12.571], [7.525, 8.747, 16.9], [1.027, 1.058, 6.231], [6.236, 2.12, 9.522], [3.034, 5.487, 8.417], [4.654, 2.212, 9.939], [7.544, 6.204, 7.14], [2.7, 6.935, 10.509], [8.376, 9.32, 8.38], [4.536, 1.832, 12.568], [6.761, 3.973, 11.672], [3.107, 3.1, 7.526], [0.102, 6.146, 7.361], [7.594, 2.522, 5.967], [7.888, 10.376, 6.1], [10.196, 2.352, 11.59], [9.104, 5.886, 6.832], [1.35, 9.315, 8.562], [4.217, 1.883, 15.699], [9.612, 0.074, 10.452], [10.023, 4.967, 11.044], [2.081, 4.222, 8.061], [1.308, 1.248, 7.837], [0.946, 4.78, 7.054], [2.177, 1.953, 5.453], [3.17, 2.426, 11.859], [8.712, 1.345, 8.16], [5.276, 9.162, 12.291], [7.343, 9.203, 7.1], [6.665, 4.953, 6.559], [1.879, 5.229, 15.634], [1.139, 9.95, 5.973], [5.03, 0.314, 12.138], [3.797, 5.972, 9.759], [8.544, 0.18, 9.284], [5.803, 9.532, 7.492], [6.145, 2.661, 8.03], [0.892, 7.412, 6.712], [7.179, 6.339, 8.718], [10.501, 4.08, 13.559], [1.988, 3.476, 9.588], [0.257, 0.879, 11.276], [2.012, 0.276, 8.948], [4.918, 3.121, 5.715], [4.022, 4.643, 10.665], [10.025, 1.533, 5.871], [1.615, 0.794, 10.396], [6.431, 7.631, 17.431], [6.524, 5.559, 11.436], [3.613, 2.255, 6.226], [5.104, 6.834, 9.67], [5.915, 8.996, 13.801], [2.265, 9.653, 23.533], [9.271, 7.982, 24.664], [0.532, 5.545, 23.055], [7.535, 6.408, 21.195], [9.291, 2.625, 22.416], [6.189, 9.78, 15.598], [9.281, 4.556, 23.561], [4.094, 4.562, 19.713], [5.806, 7.943, 20.882], [7.522, 6.737, 24.792], [3.925, 3.684, 21.825], [7.49, 1.105, 22.288], [5.77, 1.589, 24.238], [2.16, 1.207, 20.414], [3.198, 7.359, 15.638], [3.373, 0.092, 18.373], [4.116, 6.32, 21.044], [7.558, 8.946, 21.315], [4.012, 0.254, 24.071], [7.514, 0.253, 24.082], [5.769, 7.99, 24.657], [7.57, 1.123, 18.284], [0.394, 6.236, 21.064], [9.47, 2.203, 16.725], [4.64, 0.367, 16.094], [4.024, 9.176, 25.374], [2.642, 8.002, 18.808], [9.272, 1.586, 24.254], [0.333, 0.254, 20.369], [2.248, 1.84, 18.305], [4.187, 0.344, 20.276], [4.032, 5.548, 23.054], [5.811, 9.681, 19.724], [2.271, 1.59, 24.236], [0.578, 3.604, 22.0], [2.26, 7.083, 22.857], [7.612, 5.206, 19.474], [3.974, 1.148, 22.254], [9.308, 4.208, 20.088], [5.091, 8.504, 17.071], [2.254, 2.569, 22.462], [5.782, 4.562, 23.551], [9.854, 9.818, 15.188], [0.511, 0.252, 24.081], [5.762, 7.082, 22.851], [4.021, 6.735, 24.794], [5.775, 5.257, 14.172], [0.517, 9.172, 25.382], [9.266, 6.611, 19.218], [7.456, 0.361, 20.317], [7.511, 9.174, 25.382], [3.789, 2.71, 19.152], [2.281, 4.56, 23.552], [0.522, 6.731, 24.8], [7.554, 3.604, 22.094], [7.537, 5.546, 23.053], [0.551, 1.092, 22.29], [9.252, 1.482, 20.589], [9.127, 9.62, 19.476], [5.771, 9.654, 23.522], [7.398, 2.615, 16.722], [0.624, 0.488, 18.331], [3.082, 8.928, 17.188], [9.262, 7.792, 20.834], [5.803, 2.637, 22.385], [2.268, 7.985, 24.662], [10.486, 5.214, 17.564], [5.802, 1.592, 20.557], [3.867, 8.924, 21.09], [9.275, 7.078, 22.856], [9.265, 9.649, 23.536], [2.326, 7.478, 20.691], [0.654, 8.822, 20.936], [0.289, 4.986, 19.311], [2.122, 5.493, 19.638], [2.142, 10.082, 15.62], [10.551, 3.762, 15.683], [4.334, 5.333, 15.863], [1.319, 8.262, 13.867], [0.821, 10.429, 14.456], [8.157, 3.939, 12.563], [6.462, 7.083, 18.953], [2.846, 2.393, 16.42], [4.033, 1.83, 14.099], [8.255, 4.038, 15.363], [9.164, 10.478, 17.39], [0.968, 3.319, 18.903], [3.679, 8.579, 12.333], [2.144, 7.492, 12.157], [4.316, 5.326, 17.831], [7.417, 0.746, 15.644], [5.718, 2.968, 12.433], [0.681, 1.647, 14.696], [6.502, 6.45, 16.309], [6.21, 8.309, 11.265], [1.258, 6.976, 15.33], [0.964, 7.96, 16.746], [10.063, 6.372, 14.97], [7.354, 4.143, 17.875], [7.67, 5.778, 14.429]]}, "run_times": ["melt and quench of 2 cells with the learned potential PET-MAD, 64 runs (172 atoms): 3,196 to 5,453 s each on 4 vCPUs (AMD EPYC).", "r²SCAN relaxation, 128 runs (172 atoms): 432 to 8,788 s each on 16 vCPUs (AMD EPYC, Intel Xeon).", "HSE06 single point, 4 runs (172 atoms): 599 to 1,943 s each on 16 vCPUs (AMD EPYC, Intel Xeon)."]}